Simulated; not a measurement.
{"formula": "SbSI", "space_group": "Pnma", "property": "the elastic constants, and the bulk, shear and Young's moduli", "method": {"name": "small strains, starting from the crystal as relaxed in optB86b-vdW", "program": "VASP 6.6.1", "run_in": "optB86b-vdW", "as_run": ["VASP strained the relaxed crystal, in optB86b-vdW."], "by_quantity": ["bulk modulus: optB86b-vdW, Hill's mean"], "in_general": "The cell is strained slightly along each independent direction, its atoms are relaxed, and the elastic constants are read from the stresses, in the ground state's own method and magnetic order. The moduli are Hill's means for a dense polycrystal at 0 K. They say how a perfect crystal gives at first, and nothing of when it yields or breaks. Our DFT code, VASP or ABINIT gives the forces and stresses, and our own scripts fit the constants to them. Outside our DFT code they also relax the atoms, and they correct VASP's stress for its cutoff.", "caveats": ["The moduli of chains, molecules or separate atoms can depend strongly on how dispersion forces are treated. In our tests on seven such crystals, rVV10 multiplied r²SCAN's bulk modulus by 1.0 to 2.1, most in a noble gas and least in those with hydrogen bonds."]}, "notes": ["VASP strained the relaxed crystal, in optB86b-vdW.", "The moduli of chains, molecules or separate atoms can depend strongly on how dispersion forces are treated. In our tests on seven such crystals, rVV10 multiplied r²SCAN's bulk modulus by 1.0 to 2.1, most in a noble gas and least in those with hydrogen bonds."], "values": {"bulk_modulus_in_GPa": 21, "shear_modulus_in_GPa": 12, "Young's_modulus_in_GPa": 30}, "structure": {"cell": {"a": 8.527, "b": 4.081, "c": 10.258}, "sites": [["Sb", "4c", 0.1221, 0.25, 0.1235], ["S", "4c", 0.3424, 0.25, 0.4535], ["I", "4c", 0.0117, 0.25, 0.6726]], "relaxed_in": "optB86b-vdW", "starting_structure": "a measured one from the Crystallography Open Database"}, "notes_on_the_results": {"notes": ["Elastic constants in GPa (atoms relaxed under strains of about 1%, x along a and y in the plane of a and b): C₁₁ = 33.2, C₁₂ = 11.2, C₁₃ = 10.0, C₂₂ = 60.8, C₂₃ = 17.0, C₃₃ = 30.6, C₄₄ = 22.0, C₅₅ = 6.2, C₆₆ = 9.2.", "A polycrystal, by Hill's mean: bulk modulus 21.2 GPa, shear modulus 11.9 GPa, Young's modulus 30.1 GPa, Poisson's ratio 0.26."]}, "run_times": {"this_calculation": ["The learned potential PET-OMat, finite-difference Hessian to precondition DFT's relaxation, 7 runs (12 atoms): 9 to 10 s each on 4 vCPUs (AMD EPYC), summing to 66 s.", "VASP, optB86b-vdW relaxation in a fixed cell for the elastic constants, 7 runs (12 atoms, 60 k-points): from 2.1 min (2 steps) to 6.4 min (3 steps) on 16 vCPUs, summing to 32 min.", "Together these used 8.5 vCPU-hours."]}}